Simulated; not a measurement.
{"series": "HfO2 with n La on cation sites and n V on cation sites, in a cell of 32 formula units, stress-free", "what_changes": "the number n", "about": "These values are gathered from the members' own records, and the series may have further members that aren't given here. A pair of members is compared in the methods that have both. The methods disagree on it if two put it in opposite orders, each by more than any stated margin, and it's otherwise too close to tell if one is within that margin. Signs are counted likewise. A percentage is null where the mean size is within the margin. Agreement between methods doesn't show that they're right.", "quantities": [{"quantity": "the monoclinic (P2₁/c) phase's energy over the polar phase's, in meV per formula unit", "methods_and_checks": ["DFT, from structures that the learned potential PET-MAD proposed. Each semilocal functional has its own relaxations, and any other method is a single point on those of r²SCAN+rVV10. The nearest checks against measurements follow, for r²SCAN+rVV10. The tetragonal phase's energy over the monoclinic's at 0 K, against the heats of that change in hot HfO2 and ZrO2: 28% too high on 2 values (mark 30%); the change is 98% off. This missed our marks. Whether the dopants with which one lab found a high remanent polarisation (Y, La, Sr, Ba, Nd, Sm and Er) favour polar over monoclinic HfO2, at 6.25%, more than those with a low one (Al, Ga, In, Mg, Co and Ni): 42 of 42 pairs go the right way. This met our marks. The order within either group wasn't tested. Which way HfO2's phases move with more Y, Sr, Ba, Mg or Ce, against experiment: 5 of 6 go the right way. This met our marks. The wrong one is Mg's."], "members": [{"member": "n = 0 (Hf32O64)", "r²SCAN+rVV10": -44.2, "r²SCAN": -61.7, "PBEsol": -60.8, "LDA": -49.6, "HSE06": -69.3, "RPA@r²SCAN": -45.1}, {"member": "n = 1 (Hf30LaVO64)", "r²SCAN+rVV10": -30.5, "r²SCAN": -45.0, "PBEsol": -47.3, "LDA": -39.1, "HSE06": -48.1}, {"member": "n = 2 (Hf28La2V2O64)", "r²SCAN+rVV10": -25.0, "r²SCAN": -40.9, "PBEsol": -38.6, "LDA": -27.6, "HSE06": -51.0}, {"member": "n = 3 (Hf26La3V3O64)", "note": "The polar phase isn't kept in r²SCAN. Its own record lists a doubt. The cell that is listed as the polar phase is strongly distorted, and lies 25% of the way to the tetragonal phase.", "PBEsol": -2.1, "LDA": 5.2, "HSE06": 0.4}]}, {"quantity": "the tetragonal (P4₂/nmc) phase's energy over the polar phase's, in meV per formula unit", "methods_and_checks": ["DFT, from structures that the learned potential PET-MAD proposed. Each semilocal functional has its own relaxations, and any other method is a single point on those of r²SCAN+rVV10. The nearest checks against measurements follow, for r²SCAN+rVV10. The tetragonal phase's energy over the monoclinic's at 0 K, against the heats of that change in hot HfO2 and ZrO2: 28% too high on 2 values (mark 30%); the change is 98% off. This missed our marks. Whether the dopants with which one lab found a high remanent polarisation (Y, La, Sr, Ba, Nd, Sm and Er) favour polar over monoclinic HfO2, at 6.25%, more than those with a low one (Al, Ga, In, Mg, Co and Ni): 42 of 42 pairs go the right way. This met our marks. The order within either group wasn't tested. Which way HfO2's phases move with more Y, Sr, Ba, Mg or Ce, against experiment: 5 of 6 go the right way. This met our marks. The wrong one is Mg's."], "members": [{"member": "n = 0 (Hf32O64)", "r²SCAN+rVV10": 81.3, "r²SCAN": 82.7, "PBEsol": 75.3, "LDA": 68.3, "HSE06": 77.2, "RPA@r²SCAN": 74.4}, {"member": "n = 1 (Hf30LaVO64)", "note": "Its own record lists a doubt. The cell that is listed as tetragonal is so only on average. It has distorted with the cell's own period, and only 50% of the Hf and Zr that could have eight bonds keep them. An undistorted tetragonal phase would lie higher.", "r²SCAN+rVV10": 26.7, "r²SCAN": 26.1, "PBEsol": 23.7, "LDA": 22.7, "HSE06": 18.8}, {"member": "n = 2 (Hf28La2V2O64)", "note": "Its own record lists a doubt. The cell that is listed as tetragonal is so only on average. It has distorted with the cell's own period, and only 57% of the Hf and Zr that could have eight bonds keep them. An undistorted tetragonal phase would lie higher.", "r²SCAN+rVV10": -20.8, "r²SCAN": -19.0, "PBEsol": -17.8, "LDA": -22.6, "HSE06": -26.4}, {"member": "n = 3 (Hf26La3V3O64)", "note": "The polar phase isn't kept in r²SCAN. Its own record lists a doubt. The cell that is listed as the polar phase is strongly distorted, and lies 25% of the way to the tetragonal phase. The cell that is listed as tetragonal is so only on average. It has distorted with the cell's own period, and only 62% of the Hf and Zr that could have eight bonds keep them. An undistorted tetragonal phase would lie higher.", "PBEsol": -22.7, "LDA": -30.5, "HSE06": -22.3}]}, {"quantity": "the polar phase's gap, in eV", "methods_and_checks": ["DFT, from structures that the learned potential PET-MAD proposed. Each semilocal functional has its own relaxations, and any other method is a single point on those of r²SCAN+rVV10. The gap counts a defect's level. The nearest checks against measurements follow. The HSE06 gap, against a film of Hf0.5Zr0.5O2: 6% too high on 1 value (mark 10%). This met our marks."], "members": [{"member": "n = 0 (Hf32O64)", "r²SCAN+rVV10": 4.98, "r²SCAN": 4.98, "PBEsol": 4.38, "LDA": 4.37, "HSE06": 6.14, "G₀W₀@r²SCAN": 6.47}, {"member": "n = 1 (Hf30LaVO64)", "r²SCAN+rVV10": 1.86, "r²SCAN": 1.98, "PBEsol": 1.61, "LDA": 1.5, "HSE06": 3.03}, {"member": "n = 2 (Hf28La2V2O64)", "r²SCAN+rVV10": 2.03, "r²SCAN": 2.09, "PBEsol": 1.78, "LDA": 1.73, "HSE06": 3.2}, {"member": "n = 3 (Hf26La3V3O64)", "note": "The polar phase isn't kept in r²SCAN. Its own record lists a doubt. The cell that is listed as the polar phase is strongly distorted, and lies 25% of the way to the tetragonal phase.", "r²SCAN+rVV10": 2.28, "PBEsol": 2.01, "LDA": 1.75, "HSE06": 3.45}], "agreement": {"margin": 0.03, "all methods": {"on_each_member's_sign": {"agree": 4, "disagree": 0}, "on_each_pair's_order": {"agree": 5, "disagree": 0, "too_close_to_tell": 1}}, "PBEsol against r²SCAN+rVV10": {"on_each_member's_sign": {"agree": 4, "disagree": 0}, "on_each_pair's_order": {"agree": 6, "disagree": 0}, "mean_difference": -0.343, "mean_absolute_difference_as_percent_of_the_mean_size": 12.3, "mean_absolute_difference_in_changes_between_members_as_percent_of_their_mean_size": 11.1}, "LDA against r²SCAN+rVV10": {"on_each_member's_sign": {"agree": 4, "disagree": 0}, "on_each_pair's_order": {"agree": 5, "disagree": 0, "too_close_to_tell": 1}, "mean_difference": -0.45, "mean_absolute_difference_as_percent_of_the_mean_size": 16.1, "mean_absolute_difference_in_changes_between_members_as_percent_of_their_mean_size": 11.4}, "HSE06 against r²SCAN+rVV10": {"on_each_member's_sign": {"agree": 4, "disagree": 0}, "on_each_pair's_order": {"agree": 6, "disagree": 0}, "mean_difference": 1.17, "mean_absolute_difference_as_percent_of_the_mean_size": 41.9, "mean_absolute_difference_in_changes_between_members_as_percent_of_their_mean_size": 0.3}, "r²SCAN against r²SCAN+rVV10": {"on_each_member's_sign": {"agree": 3, "disagree": 0}, "on_each_pair's_order": {"agree": 3, "disagree": 0}, "mean_difference": 0.06, "mean_absolute_difference_as_percent_of_the_mean_size": 2.0, "mean_absolute_difference_in_changes_between_members_as_percent_of_their_mean_size": 3.8}}}, {"quantity": "the barrier to uniform reversal by the tetragonal structure, in meV per formula unit", "methods_and_checks": ["DFT, from structures that the learned potential PET-MAD proposed. Each semilocal functional has its own relaxations, and any other method is a single point on those of r²SCAN+rVV10. A barrier is its top over the starting state, so it leaves out the larger climb from any lower structure on the way. Barriers have no measured values. The nearest checks against measurements follow, for r²SCAN+rVV10. The steepest slope of a uniform reversal's energy against its polarisation, on the route where it's least, against the coercive fields along c of (111) HfO2 films with Ce, Y or Zr: 7.7 times as large on 5 values (mark 50%). This missed our marks. Films switch by nuclei and moving walls."], "members": [{"member": "n = 0 (Hf32O64)", "r²SCAN+rVV10": 85.6, "r²SCAN": 84.6, "PBEsol": 79.8, "LDA": 78.9, "HSE06": 80.2, "RPA@r²SCAN": 83.9}, {"member": "n = 1 (Hf30LaVO64)", "r²SCAN+rVV10": 50.6, "r²SCAN": 47.7, "PBEsol": 47.9, "LDA": 51.3, "HSE06": 43.1}, {"member": "n = 2 (Hf28La2V2O64)", "r²SCAN+rVV10": 17.5, "r²SCAN": 14.0, "PBEsol": 19.0, "LDA": 23.7, "HSE06": 10.4}, {"member": "n = 3 (Hf26La3V3O64)", "note": "No value, for a reason that its own record gives."}], "agreement": {"margin": 2.0, "all methods": {"on_each_member's_sign": {"agree": 3, "disagree": 0}, "on_each_pair's_order": {"agree": 3, "disagree": 0}}, "r²SCAN against r²SCAN+rVV10": {"on_each_member's_sign": {"agree": 3, "disagree": 0}, "on_each_pair's_order": {"agree": 3, "disagree": 0}, "mean_difference": -2.47, "mean_absolute_difference_as_percent_of_the_mean_size": 4.8, "mean_absolute_difference_in_changes_between_members_as_percent_of_their_mean_size": 3.7}, "PBEsol against r²SCAN+rVV10": {"on_each_member's_sign": {"agree": 3, "disagree": 0}, "on_each_pair's_order": {"agree": 3, "disagree": 0}, "mean_difference": -2.33, "mean_absolute_difference_as_percent_of_the_mean_size": 6.5, "mean_absolute_difference_in_changes_between_members_as_percent_of_their_mean_size": 10.7}, "LDA against r²SCAN+rVV10": {"on_each_member's_sign": {"agree": 3, "disagree": 0}, "on_each_pair's_order": {"agree": 3, "disagree": 0}, "mean_difference": 0.0667, "mean_absolute_difference_as_percent_of_the_mean_size": 8.8, "mean_absolute_difference_in_changes_between_members_as_percent_of_their_mean_size": 18.9}, "HSE06 against r²SCAN+rVV10": {"on_each_member's_sign": {"agree": 3, "disagree": 0}, "on_each_pair's_order": {"agree": 3, "disagree": 0}, "mean_difference": -6.67, "mean_absolute_difference_in_changes_between_members_as_percent_of_their_mean_size": 3.1}}}, {"quantity": "the barrier to uniform reversal across the cation planes, in meV per formula unit", "methods_and_checks": ["DFT, from structures that the learned potential PET-MAD proposed. Each semilocal functional has its own relaxations, and any other method is a single point on those of r²SCAN+rVV10. A barrier is its top over the starting state, so it leaves out the larger climb from any lower structure on the way. Barriers have no measured values. The nearest checks against measurements follow, for r²SCAN+rVV10. The steepest slope of a uniform reversal's energy against its polarisation, on the route where it's least, against the coercive fields along c of (111) HfO2 films with Ce, Y or Zr: 7.7 times as large on 5 values (mark 50%). This missed our marks. Films switch by nuclei and moving walls."], "members": [{"member": "n = 0 (Hf32O64)", "r²SCAN+rVV10": 167.7, "r²SCAN": 182.0, "PBEsol": 170.5, "LDA": 166.2, "HSE06": 200.1, "RPA@r²SCAN": 180.2}, {"member": "n = 1 (Hf30LaVO64)", "r²SCAN+rVV10": 149.5, "r²SCAN": 165.4, "PBEsol": 149.5, "LDA": 142.3, "HSE06": 182.8}, {"member": "n = 2 (Hf28La2V2O64)", "r²SCAN+rVV10": 128.4, "r²SCAN": 145.5, "PBEsol": 128.4, "LDA": 121.9, "HSE06": 164.2}, {"member": "n = 3 (Hf26La3V3O64)", "note": "The polar phase isn't kept in r²SCAN. Its own record lists a doubt. The cell that is listed as the polar phase is strongly distorted, and lies 25% of the way to the tetragonal phase.", "PBEsol": 123.2, "LDA": 115.7, "HSE06": 165.3}]}, {"quantity": "the barrier on the lowest free path found, in meV per formula unit", "methods_and_checks": ["DFT, from structures that the learned potential PET-MAD proposed. Each semilocal functional has its own relaxations, and any other method is a single point on those of r²SCAN+rVV10. A barrier is its top over the starting state, so it leaves out the larger climb from any lower structure on the way. On a free path the rows of atoms needn't reverse in step, so its barrier depends on the cell's size. The main method is r²SCAN+rVV10. The other methods have only the saddle that is highest in the main one. Barriers have no measured values. The nearest checks against measurements follow, for r²SCAN+rVV10. The steepest slope of a uniform reversal's energy against its polarisation, on the route where it's least, against the coercive fields along c of (111) HfO2 films with Ce, Y or Zr: 7.7 times as large on 5 values (mark 50%). This missed our marks. Films switch by nuclei and moving walls."], "members": [{"member": "n = 0 (Hf32O64)", "r²SCAN+rVV10": 60.9, "r²SCAN": 65.4, "PBEsol": 60.0, "LDA": 59.7}, {"member": "n = 1 (Hf30LaVO64)", "r²SCAN+rVV10": 41.4, "r²SCAN": 39.1, "PBEsol": 38.3, "LDA": 39.3}, {"member": "n = 2 (Hf28La2V2O64)", "note": "Its own record lists a doubt. In PET-MAD the free path passes through a structure 14 meV per formula unit below both polar states. The barrier that is given counts from the start, and the climb out of that structure is larger. The structure found as the free path's top lies no higher than an end of its path in r²SCAN (-21.5 meV per formula unit) and HSE06 (-1.2 meV per formula unit), so it's no top there, and isn't given as a barrier.", "r²SCAN+rVV10": 5.8, "PBEsol": 8.2, "LDA": 8.5}, {"member": "n = 3 (Hf26La3V3O64)", "note": "The polar phase isn't kept in r²SCAN. Its own record lists a doubt. The cell that is listed as the polar phase is strongly distorted, and lies 25% of the way to the tetragonal phase. In PET-MAD the free path passes through a structure 29 meV per formula unit below both polar states. The barrier that is given counts from the start, and the climb out of that structure is larger.", "PBEsol": 24.7, "LDA": 26.9, "HSE06": 23.5}]}, {"quantity": "the polarisation that reverses by the tetragonal structure, in μC/cm²", "methods_and_checks": ["DFT, from structures that the learned potential PET-MAD proposed. Each semilocal functional has its own relaxations, and any other method is a single point on those of r²SCAN+rVV10. The nearest checks against measurements follow, for r²SCAN+rVV10. The polarisation by the tetragonal route, against spontaneous ones inferred from Y-doped HfO2 films: 12% off on 3 values (mark 20%). This met our marks. That polarisation, against √3 times the remanent one of (111) HfO2 films with Ce, Y or Zr: 2.1 times as large on 5 values (mark 20%); the changes are 46% off; 2 of 2 go the right way. This missed our marks. A remanent value counts only the part of a film that is polar and switches."], "members": [{"member": "n = 0 (Hf32O64)", "r²SCAN+rVV10": 53.9, "r²SCAN": 52.2, "PBEsol": 54.4, "LDA": 56.9}, {"member": "n = 1 (Hf30LaVO64)", "r²SCAN+rVV10": 48.9, "r²SCAN": 45.9, "PBEsol": 49.3, "LDA": 53.3}, {"member": "n = 2 (Hf28La2V2O64)", "r²SCAN+rVV10": 43.7, "r²SCAN": 39.6, "PBEsol": 44.3, "LDA": 48.6}, {"member": "n = 3 (Hf26La3V3O64)", "note": "The polar phase isn't kept in r²SCAN. Its own record lists a doubt. The cell that is listed as the polar phase is strongly distorted, and lies 25% of the way to the tetragonal phase.", "PBEsol": 35.4, "LDA": 41.7}]}, {"quantity": "the polarisation that reverses across the cation planes, in μC/cm²", "methods_and_checks": ["DFT, from structures that the learned potential PET-MAD proposed. Each semilocal functional has its own relaxations, and any other method is a single point on those of r²SCAN+rVV10. The nearest checks against measurements follow, for r²SCAN+rVV10. The polarisation by the tetragonal route, against spontaneous ones inferred from Y-doped HfO2 films: 12% off on 3 values (mark 20%). This met our marks. That polarisation, against √3 times the remanent one of (111) HfO2 films with Ce, Y or Zr: 2.1 times as large on 5 values (mark 20%); the changes are 46% off; 2 of 2 go the right way. This missed our marks. A remanent value counts only the part of a film that is polar and switches."], "members": [{"member": "n = 0 (Hf32O64)", "r²SCAN+rVV10": 68.2, "r²SCAN": 69.3, "PBEsol": 67.7, "LDA": 67.4}, {"member": "n = 1 (Hf30LaVO64)", "r²SCAN+rVV10": 71.8, "r²SCAN": 73.9, "PBEsol": 71.5, "LDA": 70.1}, {"member": "n = 2 (Hf28La2V2O64)", "r²SCAN+rVV10": 78.2, "r²SCAN": 80.9, "PBEsol": 77.8, "LDA": 73.2}, {"member": "n = 3 (Hf26La3V3O64)", "note": "The polar phase isn't kept in r²SCAN. Its own record lists a doubt. The cell that is listed as the polar phase is strongly distorted, and lies 25% of the way to the tetragonal phase.", "PBEsol": 83.1, "LDA": 80.1}]}]}